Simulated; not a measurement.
{"formula": "Na2AgCdBr6", "space_group": "P1", "property": "band gap", "method": {"name": "HSE06, without phonons or spin–orbit coupling", "program": "dft", "known_error": "We have no test on such magnets, and in our tests on 44 magnetic insulators of 3d metals HSE06 missed the measured gap by 0.7 eV on average."}, "notes": ["Whether the gap is direct is judged in the zone of the magnetic cell, which is twice as large as the crystal's primitive cell and folds its bands.", "The remaining notes are on the crystal's structure and ground state.", "r²SCAN+rVV10 can choose the wrong magnetic order, or give one to a crystal that really has none."], "structure": {"cell": {"a": 7.021, "b": 7.063, "c": 7.459, "alpha": 62.04, "beta": 89.67, "gamma": 63.16}, "sites": [["Na", "1a", 0, 0, 0], ["Na", "1a", 0.4946, 0.0119, 0.5042], ["Ag", "1a", 0.1915, 0.6078, 0.5815], ["Cd", "1a", 0.6913, 0.6092, 0.0884], ["Br", "1a", 0.0833, 0.4897, 0.3256], ["Br", "1a", 0.2991, 0.7531, 0.8097], ["Br", "1a", 0.4135, 0.7697, 0.319], ["Br", "1a", 0.5818, 0.0849, 0.84], ["Br", "1a", 0.7948, 0.1418, 0.2985], ["Br", "1a", 0.9209, 0.5033, 0.7967]], "relaxed_in": "r²SCAN+rVV10", "starting_structure": "a calculated one from the Alexandria database"}, "values": {"band_gap_eV": 0.98, "gap_type": "indirect", "least_direct_gap_eV": 1.06, "sizes_of_the_largest_moments_within_atomic_spheres_μB": {"Ag": 0.31, "Br": 0.12}}, "ground_state": {"method": "r²SCAN+rVV10", "program": "dft", "energy_above_hull_meV_per_atom": 57, "band_gap_eV": 0.36, "magnetic_order": "antiferromagnetic"}, "run_times": {"this_property": ["HSE06 single point with band energies (20 atoms, 18 k-points, bands at 11 k-points, spin-polarised): 88 s on 32 vCPUs (Intel Xeon).", "PBEsol+U single point (20 atoms, 4 k-points, spin-polarised): 5 s on 4 vCPUs (AMD EPYC).", "HSE06 single point (20 atoms, 18 k-points, spin-polarised): 23 s on 32 vCPUs (AMD EPYC).", "Together these used 60 vCPU-minutes."]}}